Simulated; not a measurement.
{"formula": "SbClF3", "space_group": "Pm", "property": "band gap", "method": {"name": "HSE06, without phonons or spin–orbit coupling, but for the values that name the coupling", "program": "dft"}, "notes": ["HSE06's band edges were sought on its k-mesh, at points where the ground state's bands lie at or near their edges, and where its own levels pointed to a narrower gap. So a place that symmetry doesn't fix is usually taken from those bands, and is only rough.", "The change that spin–orbit coupling makes to the gap is from HSE06 made self-consistent with it.", "Coordinates of k are in the reciprocal axes of the conventional cell."], "caution": "The crystal's structure or ground state is in some doubt; see the notes after the results.", "structure": {"cell": {"a": 4.858, "b": 6.848, "c": 5.658, "beta": 98.77}, "sites": [["Sb", "1a", 0, 0, 0], ["Sb", "1b", 0.5151, 0.5, 0.0905], ["Cl", "1a", 0.2693, 0, 0.3668], ["Cl", "1b", 0.6822, 0.5, 0.5004], ["F", "1a", 0.7671, 0, 0.7061], ["F", "1b", 0.1438, 0.5, 0.172], ["F", "2c", 0.2167, 0.2014, 0.8821], ["F", "2c", 0.7522, 0.1938, 0.1048]], "relaxed_in": "r²SCAN+rVV10", "starting_structure": "a calculated one from the Alexandria database"}, "values": {"band_gap_eV": 4.01, "gap_type": "indirect", "valence_top_at": "zone-boundary point k = (0, 0.5, 0.5)", "conduction_bottom_at": "zone-boundary point k = (0, 0.5, 0)", "least_direct_gap_eV": 4.28, "least_direct_gap_at": "near k = (0.14, 0.5, −0.38)", "band_gap_with_spin_orbit_eV": 4.01, "least_direct_gap_with_spin_orbit_eV": 4.25}, "ground_state": {"method": "r²SCAN+rVV10", "program": "dft", "energy_above_hull_meV_per_atom": 49, "band_gap_eV": 3.25, "band_gap_with_spin_orbit_eV": 3.25, "magnetic_order": "none"}, "notes_on_the_results": {"notes": ["The remaining notes are on the crystal's structure and ground state.", "Started from a learned potential's guess instead, DFT relaxes the crystal into another form, with space group Pm and 19.25 Å³ per atom, which is 17 meV per atom lower, and which the energy above the hull doesn't count."], "on_the_method": {"known_error": "In our tests on ten ionic halides to which it gave 4 to 6 eV, HSE06 was 1.1 to 2.6 eV narrower than the measured band gap."}}, "run_times": {"this_property": ["HSE06 single point with band energies, 2 runs (10 atoms): 11 s (24 k-points, bands at 2 k-points) and 21 s (36 k-points, bands at 6 k-points) on 16 vCPUs (Intel Xeon).", "HSE06+SOC single point with band energies (10 atoms, 24 k-points, bands at 2 k-points): 85 s on 16 vCPUs (Intel Xeon).", "Together these used 31 vCPU-minutes."]}}